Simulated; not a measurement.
{"formula": "AgAlTe2", "space_group": "I-42d", "property": "formation and cohesive energy", "units": {"formation energy": "eV per atom", "cohesive energy": "eV per atom"}, "notes": ["The measured volume is a single paper's, mostly at room temperature, and other papers' can differ from it by 1 or 2%.", "These energies are for 0 K, without zero-point motion, and without spin–orbit coupling unless their method names it.", "The starting structure is a measured one from the Crystallography Open Database, with 8 atoms in the primitive cell.", "A method without structure_from relaxed the crystal itself. Its time sums all of its runs on this crystal, with any search of magnetic orders. A method with structure_from starts from that ground state, whose runs its time leaves out, and so does one with relaxed_again_from, which then relaxes the crystal by its own method. Runs on elements and free atoms, which many crystals share, are mostly left out too. Machines differ, so like runs' times can differ severalfold. K-points are counted before symmetry."], "calculated": {"the local density approximation": [{"method": "LDA", "program": "our DFT code", "notes": ["Its PAW files were made for PBE, and in tests two programs' LDA formation energies typically differed by 0.01 eV per atom, and by 0.02 in oxides."], "values": {"formation energy": -0.295}, "volume_above_measured_percent": -1.2, "vCPU_hours": 0.043, "longest_run": "Our DFT code, LDA single point with band energies (8 atoms, 36 k-points, bands at 49 k-points): 10 s on 4 vCPUs (AMD EPYC)"}], "GGAs": [{"method": "AM05", "program": "VASP 6.6.1", "values": {"formation energy": -0.294}, "volume_above_measured_percent": 3.0}, {"method": "BLYP", "program": "our DFT code", "values": {"formation energy": -0.512}, "volume_above_measured_percent": 14.1, "vCPU_hours": 0.066, "longest_run": "Our DFT code, BLYP single point with band energies (8 atoms, 5×5×5 k-mesh, bands at 61 k-points): 13 s on 4 vCPUs (AMD EPYC)"}, {"method": "PBE", "program": "VASP 6.6.1", "values": {"formation energy": -0.358}, "volume_above_measured_percent": 7.2}, {"method": "PBE", "program": "our DFT code", "values": {"formation energy": -0.359}, "volume_above_measured_percent": 7.2, "vCPU_hours": 0.038, "longest_run": "Our DFT code, PBE single point with band energies (8 atoms, 36 k-points, bands at 39 k-points): 8 s on 4 vCPUs (AMD EPYC)"}, {"method": "PBEsol", "program": "our DFT code", "values": {"formation energy": -0.294}, "volume_above_measured_percent": 1.9, "vCPU_hours": 0.043, "longest_run": "Our DFT code, PBEsol single point with band energies (8 atoms, 36 k-points, bands at 49 k-points): 12 s on 4 vCPUs (AMD EPYC)"}, {"method": "PBEsol", "program": "VASP 6.6.1", "values": {"formation energy": -0.293}, "volume_above_measured_percent": 2.1}, {"method": "revPBE", "program": "our DFT code", "values": {"formation energy": -0.385}, "volume_above_measured_percent": 10.3, "vCPU_hours": 0.047, "longest_run": "Our DFT code, revPBE single point with band energies (8 atoms, 32 k-points, bands at 39 k-points): 12 s on 4 vCPUs (Intel Xeon)"}, {"method": "RPBE", "program": "our DFT code", "values": {"formation energy": -0.383}, "volume_above_measured_percent": 11.5, "vCPU_hours": 0.049, "longest_run": "Our DFT code, RPBE relaxation (8 atoms, 36 k-points, 6 steps): 13 s on 4 vCPUs (Intel Xeon)"}], "GGAs with dispersion forces": [{"method": "BEEF-vdW", "program": "VASP 6.6.1", "values": {"formation energy": -0.35}, "volume_above_measured_percent": 9.8}, {"method": "optB86b-vdW", "program": "VASP 6.6.1", "values": {"formation energy": -0.303}, "volume_above_measured_percent": 4.6}, {"method": "optB88-vdW", "program": "VASP 6.6.1", "values": {"formation energy": -0.362}, "volume_above_measured_percent": 6.4}, {"method": "PBE+D3", "program": "our DFT code", "values": {"formation energy": -0.257}, "volume_above_measured_percent": 2.4, "vCPU_hours": 0.039, "longest_run": "Our DFT code, PBE+D3 single point with band energies (8 atoms, 36 k-points, bands at 49 k-points): 9 s on 4 vCPUs (AMD EPYC)"}, {"method": "rev-vdW-DF2", "program": "VASP 6.6.1", "values": {"formation energy": -0.315}, "volume_above_measured_percent": 5.0}, {"method": "revPBE+D3", "program": "our DFT code", "values": {"formation energy": -0.189}, "volume_above_measured_percent": 0.8, "vCPU_hours": 0.042, "longest_run": "Our DFT code, revPBE+D3 single point with band energies (8 atoms, 36 k-points, bands at 49 k-points): 10 s on 4 vCPUs (AMD EPYC)"}, {"method": "rVV10", "program": "VASP 6.6.1", "values": {"formation energy": -0.315}, "volume_above_measured_percent": 8.5}, {"method": "vdW-DF-cx", "program": "VASP 6.6.1", "values": {"formation energy": -0.272}, "volume_above_measured_percent": 3.2}, {"method": "vdW-DF2", "program": "VASP 6.6.1", "values": {"formation energy": -0.454}, "volume_above_measured_percent": 16.5}, {"method": "vdW-DF3-opt2", "program": "VASP 6.6.1", "values": {"formation energy": -0.307}, "volume_above_measured_percent": 4.3}], "meta-GGAs": [{"method": "LAK", "program": "VASP 6.6.1", "values": {"formation energy": -0.44}, "volume_above_measured_percent": 11.0}, {"method": "MS2", "program": "VASP 6.6.1", "values": {"formation energy": -0.361}, "volume_above_measured_percent": 2.1}, {"method": "OFR2", "program": "VASP 6.6.1", "notes": ["In our tests this functional took one or more elements, which it isn't run on, to energies that seem too low by over 0.1 eV per atom. A compound could do the same."], "values": {"formation energy": -0.373}, "volume_above_measured_percent": 2.1}, {"method": "revTPSS", "program": "VASP 6.6.1", "notes": ["In our tests this functional took one or more elements, which it isn't run on, to energies that seem too low by over 0.1 eV per atom. A compound could do the same."], "values": {"formation energy": -0.258}, "volume_above_measured_percent": 3.9}, {"method": "r²SCAN", "program": "our DFT code", "values": {"formation energy": -0.438, "cohesive energy": 3.19}, "volume_above_measured_percent": 4.8, "vCPU_hours": 0.074, "longest_run": "Our DFT code, r²SCAN single point (8 atoms, 147 k-points): 21 s on 4 vCPUs (Intel Xeon Platinum 8259CL)"}, {"method": "r²SCAN", "program": "VASP 6.6.1", "values": {"formation energy": -0.437, "cohesive energy": 3.19}, "volume_above_measured_percent": 4.8}, {"method": "r²SCAN", "program": "ABINIT 10.8.3", "values": {"formation energy": -0.433}, "volume_above_measured_percent": 5.1}, {"method": "r²SCAN+D3", "program": "our DFT code", "values": {"formation energy": -0.398}, "volume_above_measured_percent": 2.9, "vCPU_hours": 0.05, "longest_run": "Our DFT code, r²SCAN+D3 single point with band energies (8 atoms, 36 k-points, bands at 49 k-points): 12 s on 4 vCPUs (AMD EPYC)"}, {"method": "r²SCAN+D4", "program": "our DFT code", "values": {"formation energy": -0.414}, "volume_above_measured_percent": 3.5, "vCPU_hours": 0.051, "longest_run": "Our DFT code, r²SCAN+D4 relaxation (8 atoms, 36 k-points, 5 steps): 12 s on 4 vCPUs (Intel Xeon)"}, {"method": "r²SCAN+rVV10", "program": "our DFT code", "values": {"formation energy": -0.398, "cohesive energy": 3.38}, "volume_above_measured_percent": 3.2, "vCPU_hours": 0.058, "longest_run": "Our DFT code, r²SCAN+rVV10 relaxation (8 atoms, 36 k-points, 5 steps): 13 s on 4 vCPUs (Intel Xeon)"}, {"method": "r²SCAN-L", "program": "VASP 6.6.1", "notes": ["In our tests this functional took one or more elements, which it isn't run on, to energies that seem too low by over 0.1 eV per atom. A compound could do the same."], "values": {"formation energy": -0.418}, "volume_above_measured_percent": 5.4}, {"method": "SCAN", "program": "VASP 6.6.1", "values": {"formation energy": -0.386}, "volume_above_measured_percent": 3.2}, {"method": "r²SCAN+rVV10, corrected for spin–orbit coupling", "program": "our DFT code", "structure_from": "r²SCAN+rVV10", "spin_orbit_shift_from": {"formation energy": "r²SCAN+rVV10+SOC in our DFT code"}, "values": {"formation energy": -0.388}, "vCPU_hours": 0.13, "longest_run": "Our DFT code, r²SCAN+rVV10+SOC single point with band energies (8 atoms, 3×3×3 k-mesh, with a search for the band edges over many further k-points): 25 s on 16 vCPUs (Intel Xeon)"}, {"method": "r²SCAN, corrected for spin–orbit coupling", "program": "our DFT code", "structure_from": "r²SCAN", "spin_orbit_shift_from": {"formation energy": "r²SCAN+SOC in our DFT code"}, "values": {"formation energy": -0.428}, "vCPU_hours": 0.1, "longest_run": "Our DFT code, r²SCAN+SOC single point with band energies (8 atoms, 3×3×3 k-mesh, bands at 9 k-points): 53 s on 4 vCPUs (AMD EPYC 7R43)"}], "hybrid functionals": [{"method": "B3LYP", "program": "our DFT code", "values": {"formation energy": -0.613}, "volume_above_measured_percent": 10.6, "vCPU_hours": 0.3, "longest_run": "Our DFT code, B3LYP relaxation (8 atoms, 3×3×3 k-mesh, 5 steps): 35 s on 16 vCPUs (Intel Xeon)"}, {"method": "HSE06", "program": "our DFT code", "values": {"formation energy": -0.5}, "volume_above_measured_percent": 5.1, "vCPU_hours": 0.49, "longest_run": "Our DFT code, HSE06 single point with band energies (8 atoms, 16 k-points, bands at 1 k-point): 37 s on 16 vCPUs (Intel Xeon)"}, {"method": "HSE06", "program": "VASP 6.6.1", "values": {"formation energy": -0.501}, "volume_above_measured_percent": 5.0}, {"method": "HSE06+D3", "program": "our DFT code", "values": {"formation energy": -0.386}, "volume_above_measured_percent": -0.3, "vCPU_hours": 0.36, "longest_run": "Our DFT code, HSE06 single point with band energies (8 atoms, 75 k-points, bands at 4 k-points): 42 s on 16 vCPUs (Intel Xeon)"}, {"method": "HSEsol", "program": "our DFT code", "values": {"formation energy": -0.465}, "volume_above_measured_percent": 1.7, "vCPU_hours": 1.1, "longest_run": "Our DFT code, HSEsol relaxation (8 atoms, 3×3×3 k-mesh, 4 steps): 2.0 min on 16 vCPUs (AMD EPYC)"}, {"method": "PBE0", "program": "our DFT code", "values": {"formation energy": -0.515}, "volume_above_measured_percent": 5.0, "vCPU_hours": 0.39, "longest_run": "Our DFT code, PBE0 single point with band energies (8 atoms, 75 k-points, bands at 1 k-point): 37 s on 16 vCPUs (Intel Xeon)"}, {"method": "r²SCAN0", "program": "our DFT code", "values": {"formation energy": -0.56}, "volume_above_measured_percent": 4.1, "vCPU_hours": 0.54, "longest_run": "Our DFT code, r²SCAN0 single point with band energies (8 atoms, 75 k-points, bands at 4 k-points): 70 s on 16 vCPUs (Intel Xeon)"}, {"method": "r²SCANh", "program": "our DFT code", "values": {"formation energy": -0.489}, "volume_above_measured_percent": 4.5, "vCPU_hours": 0.38, "longest_run": "Our DFT code, r²SCANh single point with band energies (8 atoms, 75 k-points, bands at 3 k-points): 46 s on 16 vCPUs (Intel Xeon)"}, {"method": "HSE06, corrected for spin–orbit coupling", "program": "our DFT code", "structure_from": "HSE06", "spin_orbit_shift_from": {"formation energy": "r²SCAN+SOC in our DFT code"}, "values": {"formation energy": -0.49}, "vCPU_hours": 0.46, "longest_run": "Our DFT code, HSE06+SOC single point with band energies (8 atoms, 16 k-points, bands at 1 k-point): 92 s on 16 vCPUs (AMD EPYC)"}]}}